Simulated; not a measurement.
{"step": "Ni(EtCp)2* + H* → Ni(EtCp)* + EtCpH*", "abbreviations": {"EtCpH": "1-ethylcyclopentadiene, C7H10", "EtCp": "ethylcyclopentadienyl, C7H9"}, "face": "NiSi₂(111)", "about": "Part of a network of reactions for the thermal atomic layer deposition of NiSi2 on itself. The slab was cut from the crystal at rev-vdW-DF2's lattice (a = 5.437 Å), and is 10.9 Å thick, with its lowest 50% of atoms held and Si outermost. In rev-vdW-DF2 it had the lowest surface energy of 18 endings of 9 low-index faces that aren't polar, each in its smallest cell, at chemical potentials midway between those of the film's equilibria with its two neighbouring solids. In rev-vdW-DF2's tests of this slab with Cl, CO and an adatom, a finer k-mesh than the energies' moved an energy of adsorption by up to 0.02 eV (2.5%), a wider cell (where the site was the same) by 0.009 eV (1.1%), and more held layers by 0.01 eV (1.2%), where the percentages are of those energies' mean size.", "method": "Plane-wave PAW DFT in our DFT code. rev-vdW-DF2 made the structures and vibrations, from starts that learned potentials proposed, and r²SCAN+rVV10, optB88-vdW and RPBE are single points on those structures. optB88-vdW is close kin to rev-vdW-DF2, so their agreement shows little, and RPBE has no dispersion, so it binds large fragments too weakly. A star marks what is adsorbed. Each fragment is alone in its cell on a clean face, where a film that grows is crowded and rough. Energies are electronic, with no zero-point energy unless they say so. The slab is Ni48Si96, with its lowest 72 atoms held, in a cell of 1.54 nm² by 30 Å, with a dipole correction. Its k-mesh is 2×2 shifted for structures and 2×2 shifted for energies, which are extrapolated from a Gaussian smearing of 0.2 eV. Each energy had a search for lower electronic states. rev-vdW-DF2's also tested for a magnet, and the other methods have spin only where it found one. Wavenumbers are with the slab held still, so by the reduced mass the stretch of a bond to one of its atoms is too low, by up to about half where that atom is much the lighter. Reactants and products are each at their lowest found, and apart, from runs that aren't among those timed here. For a metal complex that any cycle doses, a whole silane, H2, O2, O3 and N2O, that is only among the forms in which it lands from the gas. Atoms count as bonded within 1.22 times the sum of their covalent radii plus 0.1 Å, and hollows of different stacking aren't told apart.", "search": "The learned potential PET-MAD began 64 scans, and refined the lowest. Another learned potential climbed from 32 copies of the lowest tops. DFT tried 1 of the lowest paths, and a lower one may exist. Moves between sites and conformers are taken to be faster than the step. One calculator jumped between all these structures, which is the likely cause of any warning on its trajectory's energy.", "known_errors": ["Against 15 barriers of small molecules on Ru, Rh, Ir and NiAl, derived from measurements (three are those of functionals that match molecular beams, one of them RPBE), the mean absolute error was 0.41 eV (46% of the mean size) in rev-vdW-DF2, 0.50 (55%) in r²SCAN+rVV10, 0.35 (39%) in optB88-vdW and 0.16 (18%) in RPBE. On average rev-vdW-DF2 put the 7 from the gas 0.56 eV (77%) too low, the 5 splittings on the surface 0.29 eV (31%) too low and the 3 recombinations 0.28 eV (22%) too high. In rev-vdW-DF2, 29 differences between them of over 0.2 eV (0.87 on average) were 58% off, and 86% had the right sign. So rev-vdW-DF2 missed our pass mark (0.2 eV and 25%, with differences under 50% off and 85% right in sign). RPBE met it. Trends between faces are barely tested. No measured case had a halogen, a precursor or a large ligand, or was on Mo or a silicide.", "In all 26 whole reactions that were checked against tabulated enthalpies (of metal halides, carbonyls and RuO₄), all four methods put the way from the gaseous precursor to the film too far uphill, by a mean 1.6 to 1.9 eV a molecule (47% to 57% of the mean size). Their spread doesn't show this error, and how it's shared among the steps is unknown.", "A random 162 steps were searched again on PET-MAD alone, about three times as hard and from another seed. In rev-vdW-DF2 its top was over 0.1 eV lower (about 14% of a typical barrier) in 24, and that much higher in 11. Only 10 of the lower ones were converged saddles that lead to the products, and those were at most 0.5 eV lower.", "As a test of the program alone, VASP made r²SCAN+rVV10 single points on the same structures for 1099 steps of smaller fragments without spin. Its barriers differed from our DFT code's by a mean 0.004 eV (0.6% of their mean size), and by at most 0.03."], "outcome": "On the lowest proposed path DFT couldn't converge this step's saddle, so the barrier is only an estimate, which may be too high or too low. The top is no stationary point: DFT relaxed it with its reacting coordinates held where PET-MAD's path was highest, and with springs on any other bond within the adsorbate that was about to part. Its distances from the slab were held too, as a first relaxation slid away from that point or was otherwise unsound. ", "reaction_energy_eV": {"rev-vdW-DF2": -2.08, "r²SCAN+rVV10": -2.02, "optB88-vdW": -2.0, "RPBE": -1.48, "range": "0.60 eV, 32% of their mean size (0.08 eV without RPBE)", "signs": "agree"}, "in_rev-vdW-DF2": {"apart": {"Ni(EtCp)2*": "C to 1 Si", "H*": "H to 1 Si", "Ni(EtCp)*": "Ni to 3 Ni and 4 Si; C to 1 Si", "EtCpH*": "C to 1 Si (×2)"}, "at_the_top": {"bonds_to_the_slab_Å": {"C30–Si(s)": [1.93]}, "own_bonds_Å": {"C2–C6": 1.53, "Ni1–C9": 2.15, "C6–C9": 1.5, "Ni1–C10": 2.11, "C9–C10": 1.44, "Ni1–C12": 2.12, "C10–C12": 1.43, "Ni1–C14": 2.12, "C12–C14": 1.42, "Ni1–C16": 2.13, "C9–C16": 1.43, "C14–C16": 1.43, "C18–C22": 1.53, "C22–C25": 1.49, "C25–C26": 1.37, "Ni1–C28": 1.93, "C26–C28": 1.45, "C28–C30": 1.51, "C25–C32": 1.5, "C30–C32": 1.55}, "bader_charge_e": -0.44, "bader_charges_e": {"Ni1": 0.58, "C2": 0.03, "C6": 0.07, "C9": -0.08, "C10": -0.13, "C12": -0.12, "C14": -0.11, "C16": -0.12, "C18": 0.03, "C22": 0.05, "C25": -0.03, "C26": -0.07, "C28": -0.2, "C30": -0.58, "C32": 0.03}, "work_function_eV": {"clean": 4.74, "with_it": 4.01}, "moment_of_the_cell_μB": 1.51, "largest_move_of_a_slab_atom_Å": 0.05, "wavenumbers_cm-1": "109i 31 39 41 48 56 60 66 85 99 109 112 167 186 195 206 228 246 255 265 304 306 380 401 416 438 537 561 566 600 606 714 733 752 766 772 774 809 820 837 847 860 883 886 898 960 968 970 1009 1018 1029 1034 1040 1045 1048 1059 1068 1120 1128 1177 1183 1215 1216 1235 1242 1255 1278 1283 1325 1344 1351 1362 1363 1381 1389 1401 1421 1440 1444 1446 1451 1455 1525 2754 2872 2876 2895 2911 2928 2938 2938 2946 2958 2996 2999 3011 3013 3089 3110 3122 3128 3146"}}, "notes": ["Ni(EtCp)2* is taken as it lands from the gas, with no full bond from its Ni to the slab. A form with one may be much lower, and may be the one in which it lands on another face.", "Whatever has over nine atoms other than H is in a wider cell than the rest. Each energy is taken against its own cell's clean slab."], "run_times": ["a search for a fragment's poses with the learned potential PET-MAD (177 atoms): 1,806 s on 16 vCPUs (AMD EPYC).", "a search for a step's saddles with the learned potential PET-MAD (178 atoms): 8,333 s on 16 vCPUs (AMD EPYC).", "rev-vdW-DF2 search for a saddle and its ends in our DFT code, with the learned potential PET-MAD choosing the steps (178 atoms): 40,654 s on 16 vCPUs (Intel Xeon).", "rev-vdW-DF2 relaxation of a slab in our DFT code (144 atoms): 56 s on 16 vCPUs (AMD EPYC).", "rev-vdW-DF2 single point on a slab in our DFT code, with a search for lower electronic states, 3 runs (144 to 178 atoms): 43 to 1,086 s each on 16 vCPUs (AMD EPYC, Intel Xeon).", "r²SCAN+rVV10 single point on a slab in our DFT code, with a search for lower electronic states, 2 runs (144 to 178 atoms): 229 to 896 s each on 16 vCPUs (AMD EPYC, Intel Xeon).", "optB88-vdW single point on a slab in our DFT code, with a search for lower electronic states, 2 runs (144 to 178 atoms): 49 to 319 s each on 16 vCPUs (AMD EPYC).", "RPBE single point on a slab in our DFT code, with a search for lower electronic states, 2 runs (144 to 178 atoms): 35 to 688 s each on 16 vCPUs (AMD EPYC, Intel Xeon).", "searches for saddles and their ends with a learned potential, and not DFT (178 atoms): 54 s on one shared H100.", "rev-vdW-DF2 relaxation of a held top in our DFT code, with the learned potential PET-MAD choosing the steps (178 atoms): 440 s on 16 vCPUs (AMD EPYC).", "rev-vdW-DF2 force constants of an adsorbate by finite differences in our DFT code, 6 runs (178 atoms): 1,663 to 4,304 s each on 16 vCPUs (AMD EPYC, Intel Xeon)."]}